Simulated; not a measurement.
{"formula": "MnInGaS4", "space_group": "R3m", "property": "plasma frequency and Fermi velocity", "method": {"name": "r²SCAN+rVV10", "program": "The DFT code and BoltzTraP2 26.3.1", "known_error": "In our tests on 28 metals, its plasma frequencies missed the measured ones by 13% in the median and were mostly too high, most of all in the magnets Fe and FeSn, at 1.7 and 2.6 times the measured."}, "notes": ["BoltzTraP2 interpolated the bands from 1386 irreducible k-points. The sums over the Fermi surface are at 300 K, without spin–orbit coupling, averaged over magnetic domains. The plasma frequency is Drude's, unscreened. All electrons are taken to have one mean free path λ, which isn't calculated. Correlations that make electrons heavier are left out.", "These are the figures of the magnetic order that is given, and can change much with that order.", "The remaining notes are on the crystal's structure and ground state.", "A non-collinear magnetic order, of which none was calculated, may be lower.", "r²SCAN+rVV10 can give a metal moments that are too large, or that the real one lacks, and can choose the wrong order."], "caution": "Some of these results are doubtful; see the notes after them.", "structure": {"cell": {"a": 3.801, "c": 36.214}, "sites": [["Mn", "3a", 0, 0, 0], ["In", "3a", 0, 0, 0.228], ["Ga", "3a", 0, 0, 0.4564], ["S", "3a", 0, 0, 0.1001], ["S", "3a", 0, 0, 0.3543], ["S", "3a", 0, 0, 0.5191], ["S", "3a", 0, 0, 0.9311]], "relaxed_in": "r²SCAN+rVV10", "starting_structure": "a calculated one from the Open Quantum Materials Database"}, "values": {"plasma_frequency_eV": 0.91, "rms_fermi_velocity_1e5_m_per_s": 2.02, "resistivity_times_mean_free_path_1e-16_ohm_m2": 152, "lowest_plasma_frequency_eV": 0.37, "highest_plasma_frequency_eV": 1.08, "resistivity_times_mean_free_path_along_best_axis_1e-16_ohm_m2": 106, "resistivity_times_mean_free_path_along_worst_axis_1e-16_ohm_m2": null}, "ground_state": {"method": "r²SCAN+rVV10", "program": "dft", "energy_above_hull_meV_per_atom": 89, "magnetic_order": "antiferromagnetic"}, "notes_on_the_results": {"notes": ["The plasma frequency is 1.08 eV in the ab plane and 0.37 along c, with a root mean square of 0.91. On their own k-mesh, these sums have 0.17 states per eV and atom at the Fermi level.", "The resistivity times λ is 106 × 10⁻¹⁶ Ω m² in the ab plane and 1000 along c, with a harmonic mean of 152. A product of over 999 isn't given as a value, since it is only rough, and the k-mesh's noise can make it far too low.", "In this method it has few carriers, whose number rests on a slight overlap of the bands, so these figures are only rough.", "The remaining notes are on the crystal's structure and ground state.", "In its magnetic order, a distortion strains the crystal by up to 0.3% and shifts atoms by up to 0.02 Å, which is averaged out in the structure that is given.", "The ground state's bands, in r²SCAN+rVV10, touch or overlap only slightly, and that functional can close a real gap."]}, "run_times": {"this_property": ["r²SCAN+rVV10 single point with band energies, 8 runs (14 atoms, 392 k-points, spin-polarised): from 31 s (bands at 75 k-points) to 1.7 min (bands at 320 k-points) on 16 vCPUs (AMD EPYC), summing to 11 min.", "BoltzTraP2, band interpolation and Boltzmann transport, 4 runs (14 atoms, 6 bands): from 3 s (75 irreducible k-points) to 8 s (1,386 irreducible k-points) on 4 vCPUs (AMD EPYC), summing to 17 s.", "Together these used 2.9 vCPU-hours."]}}